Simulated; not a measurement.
{"formula": "Ta10Ga6B", "space_group": "P-31m", "property": "relaxed structure and formation energy", "method": {"name": "r²SCAN", "program": "dft", "known_error": "On alloys and other crystals with few anions or none in our tests, it missed measured formation enthalpies by 0.05 eV per atom and volumes by 1.5% on average. Its competing phases and elements may have used any of our builds. Put on one zero, their energies agreed within 0.13 meV per atom in nine of ten, but about one magnetic run in fifty ended in another state."}, "notes": ["A learned potential took the relaxation's first steps, and DFT finished it. No distortion of lower symmetry was looked for, except any that an order of spins or orbitals brings, so the crystal may be unstable against one.", "The values with spin–orbit coupling rest on a further run, with no atom moved. All the others leave it out.", "The hull is built from a list of measured and predicted phases of these elements, in the same method. Most of those were relaxed by a learned potential and then loosely by DFT, which in a few left the potential's cell as it was.", "In our tests the cohesive energies of 22 transition metals missed by 0.4 eV per atom on average, and a compound carries its elements' errors in proportion.", "The states at the Fermi level are averaged over about 0.1 eV.", "A label such as Ta1 counts that element's sites, in the structure's order.", "Our list of phases has no other structure of this formula, so none was compared."], "values": {"formation_energy_eV_per_atom": -0.417, "energy_above_hull_meV_per_atom": 8, "cohesive_energy_eV_per_atom": 6.46, "band_gap_eV": 0.0, "states_at_fermi_level_per_eV_per_atom": 0.51, "unenhanced_sommerfeld_coefficient_mJ_per_K2_per_mol_of_atoms": 1.2, "density_g_per_cm3": 13.71, "volume_Å3_per_atom": 15.95, "magnetic_order": "none", "formation_energy_with_spin_orbit_eV_per_atom": -0.425, "band_gap_with_spin_orbit_eV": 0.0, "states_at_fermi_level_with_spin_orbit_per_eV_per_atom": 0.53, "dimensions_of_bonding": 3, "is_polar": false, "nearest_neighbours_Å": {"Ta–B": 2.31, "Ta–Ta": 2.64, "Ta–Ga": 2.68}, "neighbours": {"Ta1": "8 Ta (2 at 2.64 and 6 at 3.27 Å) and 6 Ga at 2.70 Å", "Ta2": "8 Ta (2 at 2.64 and 6 at 3.24 Å) and 6 Ga at 2.70 Å", "Ta3": "1 B at 2.31 Å, 5 Ga at 2.68 to 2.92 Å and 10 Ta at 3.19 to 3.29 Å", "Ga": "9 Ta at 2.68 to 2.92 Å and 2 Ga at 3.06 and 3.08 Å", "B": "6 Ta at 2.31 Å [BTa₆ octahedron]"}, "lowest_mixture_of_other_formulas": [{"formula": "Ta3Ga2", "space_group": "P4/mbm", "share_of_atoms": 0.882, "formation_energy_eV_per_atom": -0.364, "structure_is_from": "the Materials Project"}, {"formula": "TaB", "space_group": "Cmcm", "share_of_atoms": 0.118, "formation_energy_eV_per_atom": -0.884, "structure_is_from": "the Materials Project"}], "energy_above_that_mixture_meV_per_atom": 8}, "structure": {"cell": {"a": 7.698, "c": 5.283}, "sites": [["Ta", "2c", "1/3", "2/3", 0], ["Ta", "2d", "1/3", "2/3", 0.5], ["Ta", "6k", 0.243, 0, 0.2558], ["Ga", "6k", 0.3982, 0, 0.751], ["B", "1a", 0, 0, 0]], "relaxed_in": "r²SCAN", "before_relaxation": {"source": "a guess, made by putting other elements into another crystal's structure, and relaxing or resizing it with learned potentials", "space_group": "P-31m", "cell": {"a": 7.7, "c": 5.268}, "sites": [["Ta", "2c", "1/3", "2/3", 0], ["Ta", "2d", "1/3", "2/3", 0.5], ["Ta", "6k", 0.2416, 0, 0.2581], ["Ga", "6k", 0.3992, 0, 0.7511], ["B", "1a", 0, 0, 0]]}}, "notes_on_the_results": {"notes": ["The formation energy is relative to bcc Ta, α-Ga and α-rhombohedral B.", "The relaxed crystal is itself among the listed phases, one built by analogy with a form of Ta₁₀Al₆B.", "No lower state came from starting with parallel or opposed spins."]}, "run_times": {"relaxation_and_ground_state": ["The learned potential PET-MAD, first guess at the structure, which DFT may not use (17 atoms): 10 s on 4 vCPUs (AMD EPYC).", "r²SCAN single point, 4 runs (17 atoms): from 15 s (200 k-points, light settings) to 18 s (45 k-points, spin-polarised) on 4 vCPUs (AMD EPYC), summing to 65 s.", "r²SCAN single point, 8 runs: from 9 s (17 atoms, 175 k-points, spin-polarised, light settings) to 44 s (34 atoms, 96 k-points, spin-polarised, light settings) on 16 vCPUs (AMD EPYC), summing to 2.4 min.", "r²SCAN relaxation (17 atoms, 175 k-points, 5 steps): 15 s on 16 vCPUs (AMD EPYC).", "r²SCAN single point with band energies (17 atoms, 200 k-points, bands at 120 k-points): 22 s on 16 vCPUs (AMD EPYC).", "r²SCAN single point with density of states (17 atoms, 81 k-points, 648-point k-mesh for the density of states): 14 s on 16 vCPUs (AMD EPYC).", "r²SCAN+SOC single point with density of states (17 atoms, 81 k-points, 648-point k-mesh for the density of states): 38 s on 16 vCPUs (AMD EPYC).", "Together these used 67 vCPU-minutes."]}}